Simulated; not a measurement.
{"formula": "CeCuIn", "space_group": "P-62m", "property": "electric field gradients and quadrupole couplings", "method": {"name": "r²SCAN", "program": "dft", "known_error": "In our tests on 74 crystals, none a known magnet or with a U, 83 quadrupole couplings lay typically 10% from the measured ones, but small ones can be far off, and in four salts with nearly degenerate d orbitals Fe's Mössbauer splittings were mostly 1.6 to 3 times too large."}, "notes": ["The gradients are for atoms at rest. Vzz is the tensor's principal value of largest size. A coupling is the size of eQVzz/h, for the isotope's tabulated quadrupole moment Q (Stone, IAEA, INDC(NDS)-0833, 2021). A site's number counts its element's sites in the structure's order.", "Spin–orbit coupling is left out, which can move the gradients at and beside Ce and In. In our tests it moved some heavy elements' by next to nothing, and Bi's in Bi₂Se₃ by over half.", "The remaining notes are on the crystal's structure and ground state.", "r²SCAN leaves the 4f electron of trivalent Ce at the Fermi level, which can make an insulator a metal. A partly filled 4f shell has several states in r²SCAN, and a calculation can end in one that is up to 0.1 eV per atom above the lowest.", "r²SCAN can give a metal moments that are too large, or that the real one lacks, and can choose the wrong order."], "caution": "Some of these results are doubtful; see the notes after them.", "values": {"sites": {"Ce": {"Vzz_1e21_V_per_m2": null}, "Cu1": {"Vzz_1e21_V_per_m2": -0.83, "asymmetry": 0.12, "Vzz_axis": "along c", "isotope": "63Cu", "quadrupole_coupling_size_MHz": 4.39, "highest_NQR_line_MHz": 2.2}, "Cu2": {"Vzz_1e21_V_per_m2": 4.67, "asymmetry": 0.01, "Vzz_axis": "along c", "isotope": "63Cu", "quadrupole_coupling_size_MHz": 24.9, "highest_NQR_line_MHz": 12.4}, "In": {"Vzz_1e21_V_per_m2": 6.84, "asymmetry": 0.17, "isotope": "115In", "quadrupole_coupling_size_MHz": 128, "highest_NQR_line_MHz": 21.2}}}, "structure": {"cell": {"a": 7.394, "c": 4.305}, "sites": [["Ce", "3f", 0.418, 0, 0], ["Cu", "1a", 0, 0, 0], ["Cu", "2d", "1/3", "2/3", 0.5], ["In", "3g", 0.7561, 0, 0.5]], "relaxed_in": "r²SCAN", "starting_structure": "a calculated one from the Materials Project"}, "ground_state": {"method": "r²SCAN", "program": "dft", "energy_above_hull_meV_per_atom": 0, "magnetic_order": "antiferromagnetic"}, "notes_on_the_results": {"notes": ["In 10²¹ V/m², Vzz comes out as +3.53 (asymmetry 0.90) at Ce. That isn't given as a value, since the f shell may be partly filled, and this calculation can't be relied on for which of its orbitals are filled.", "By Löwdin's projections, Cu1's d orbitals hold 9.70 electrons, and dxy + dx²−y² − (dxz + dyz)/2 − dz² is +0.02, with z along the axis of Vzz; Cu2's d orbitals hold 9.69 electrons, and dxy + dx²−y² − (dxz + dyz)/2 − dz² is +0.02, with z along the axis of Vzz. These counts move charge from anions to cations, so they compare only between sites with like neighbours, and to about 0.03 electron. A positive imbalance makes Vzz more positive, but uneven p orbitals, which aren't counted, often outweigh it.", "At In, a coarser mesh of k-points may change the gradient by up to a quarter, or by 0.04 × 10²¹ V/m² where it is small.", "The gradients are those of the magnetic state, whose order, uneven filling of the orbitals or slight distortion can give a site a gradient or an asymmetry that the structure's symmetry forbids. Where it makes a site's atoms differ, the largest is given. Vzz runs from +3.69 to +4.67 at Cu2 and from −2.48 to +3.53 at Ce. An NQR line leaves out the hyperfine field of that order, which would split it.", "Where the asymmetry is near 1, Vzz's sign and axis say little.", "The remaining notes are on the crystal's structure and ground state.", "Learned potentials relaxed some other structures of this formula and put them higher, and DFT didn't calculate them, so one may still be lower.", "In its magnetic order, a distortion shifts atoms by up to 0.03 Å, which is averaged out in the structure that is given."]}, "run_times": {"this_property": ["r²SCAN single point with electric field gradients (18 atoms, 480 k-points, spin-polarised): 22 min on 32 vCPUs (AMD EPYC).", "r²SCAN single point with electric field gradients (18 atoms, 216 k-points, spin-polarised): 18 min on 16 vCPUs (AMD EPYC).", "r²SCAN single point (18 atoms, 288 k-points, spin-polarised): 17 min on 32 vCPUs (AMD EPYC).", "Together these used 26 vCPU-hours."]}}